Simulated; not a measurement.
{"formula": "LiBaPd2Ge2", "space_group": "P-3m1", "property": "relaxed structure and formation energy", "method": {"name": "r²SCAN", "program": "dft", "known_error": "On alloys and other crystals with few anions or none in our tests, it missed measured formation enthalpies by 0.05 eV per atom and volumes by 1.5% on average. Its competing phases and elements may have used any of our builds. Put on one zero, their energies agreed within 0.13 meV per atom in nine of ten, but about one magnetic run in fifty ended in another state."}, "notes": ["A learned potential took the relaxation's first steps, and DFT finished it. No distortion of lower symmetry was looked for, except any that an order of spins or orbitals brings, so the crystal may be unstable against one.", "The hull is built from a list of measured and predicted phases of these elements, in the same method. Most of those were relaxed by a learned potential and then loosely by DFT, which in a few left the potential's cell as it was.", "In our tests the cohesive energies of 22 transition metals missed by 0.4 eV per atom on average, and a compound carries its elements' errors in proportion.", "The states at the Fermi level are averaged over about 0.1 eV.", "Our list of phases has no other structure of this formula, so none was compared."], "structure": {"cell": {"a": 4.333, "c": 7.644}, "sites": [["Li", "1a", 0, 0, 0], ["Ba", "1b", 0, 0, 0.5], ["Pd", "2d", "1/3", "2/3", 0.1256], ["Ge", "2d", "1/3", "2/3", 0.8027]], "relaxed_in": "r²SCAN", "before_relaxation": {"source": "a guess, made by putting other elements into another crystal's structure, and relaxing or resizing it with learned potentials", "space_group": "P-3m1", "cell": {"a": 4.335, "c": 7.635}, "sites": [["Li", "1a", 0, 0, 0], ["Ba", "1b", 0, 0, 0.5], ["Pd", "2d", "1/3", "2/3", 0.1296], ["Ge", "2d", "1/3", "2/3", 0.8038]]}}, "values": {"formation_energy_eV_per_atom": -0.703, "energy_above_hull_meV_per_atom": 0, "cohesive_energy_eV_per_atom": 3.97, "band_gap_eV": 0.0, "states_at_fermi_level_per_eV_per_atom": 0.42, "unenhanced_sommerfeld_coefficient_mJ_per_K2_per_mol_of_atoms": 1.0, "density_g_per_cm3": 6.71, "volume_Å3_per_atom": 20.71, "magnetic_order": "none", "dimensions_of_bonding": 3, "is_polar": false, "nearest_neighbours_Å": {"Pd–Ge": 2.47, "Li–Pd": 2.68, "Ba–Ge": 3.41}, "neighbours": {"Li": "6 Pd at 2.68 Å and 6 Ge at 2.92 Å", "Ba": "6 Ge at 3.41 Å and 6 Pd at 3.80 Å", "Pd": "4 Ge (1 at 2.47 and 3 at 2.56 Å), 3 Li at 2.68 Å, 3 Pd at 3.15 Å and 3 Ba at 3.80 Å", "Ge": "4 Pd (1 at 2.47 and 3 at 2.56 Å), 3 Li at 2.92 Å and 3 Ba at 3.41 Å"}, "shortest_distances_of_other_pairs_Å": {"Li–Ba": 3.82, "Ge–Ge": 3.92}, "lowest_mixture_of_other_formulas": [{"formula": "Li3Pd2Ge2", "space_group": "R-3m", "share_of_atoms": 0.389, "formation_energy_eV_per_atom": -0.568, "structure_is_from": "Alexandria"}, {"formula": "BaPdGe", "space_group": "P2_13", "share_of_atoms": 0.333, "formation_energy_eV_per_atom": -0.822, "structure_is_by_analogy": true}, {"formula": "BaPd2Ge2", "space_group": "Cmcm", "share_of_atoms": 0.278, "formation_energy_eV_per_atom": -0.717, "structure_is_from": "Alexandria"}], "energy_above_that_mixture_meV_per_atom": -9}, "notes_on_the_results": {"notes": ["The formation energy is relative to bcc Li, bcc Ba, fcc Pd (ferromagnetic in r²SCAN, unlike the real metal; the moments lower that metal by about 10 meV per Pd atom) and diamond Ge.", "The relaxed crystal is itself among the listed phases, one built by analogy with a form of LiSrPd₂Ge₂.", "No lower state came from starting with parallel spins."]}, "run_times": {"relaxation_and_ground_state": ["The learned potential PET-MAD, first guess at the structure, which DFT may not use (6 atoms): 17 s on 4 vCPUs (Intel Xeon).", "r²SCAN single point, 5 runs (6 atoms): from 8 s (320 k-points, light settings) to 16 s (972 k-points) on 4 vCPUs (Intel Xeon), summing to 58 s.", "r²SCAN relaxation (6 atoms, 375 k-points, 5 steps): 13 s on 4 vCPUs (Intel Xeon).", "r²SCAN single point with band energies (6 atoms, 405 k-points, bands at 202 k-points): 20 s on 4 vCPUs (Intel Xeon).", "Together these used 7.2 vCPU-minutes."]}}